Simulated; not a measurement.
{"formula": "CaAgF3", "space_group": "Pnma", "property": "relaxed structure and formation energy", "method": {"name": "r²SCAN", "program": "dft", "known_error": "On oxides and halides in our tests, it missed measured formation enthalpies by 0.07 eV per atom and volumes by 1% on average. Its competing phases and elements may have used one too. Put on one zero, their energies agreed within 0.13 meV per atom in nine of ten, but about one magnetic run in fifty ended in another state."}, "notes": ["A learned potential took the relaxation's first steps, and DFT finished it. No distortion of lower symmetry was looked for, except any that an order of spins or orbitals brings, so the crystal may be unstable against one.", "The hull is built from a list of measured and predicted phases of these elements, in the same method. Most of those were relaxed by a learned potential and then loosely by DFT, which in a few left the potential's cell as it was.", "In our tests the cohesive energies of 22 transition metals missed by 0.4 eV per atom on average, and a compound carries its elements' errors in proportion.", "A label such as F1 counts that element's sites, in the structure's order.", "The formation energy is relative to fcc Ag, fcc Ca and F₂ molecules.", "r²SCAN puts Cu's and Ag's filled d levels too high, so such a compound's gap is typically 1 to 2 eV too narrow, and can close."], "values": {"formation_energy_eV_per_atom": -2.942, "energy_above_hull_meV_per_atom": 69, "cohesive_energy_eV_per_atom": 4.46, "band_gap_eV": 2.72, "gap_is_direct": false, "least_direct_gap_eV": 2.81, "density_g_per_cm3": 4.52, "volume_Å3_per_atom": 15.05, "magnetic_order": "none", "dimensions_of_bonding": 3, "is_polar": false, "nearest_neighbours_Å": {"Ca–F": 2.24, "Ag–F": 2.4}, "neighbours": {"Ag": "6 F at 2.40 to 2.74 Å [2 more F at 3.07 Å]", "Ca": "6 F (4 at 2.24 and 2 at 2.26 Å) [CaF₆ octahedron, angles 86 to 94°]", "F1": "2 Ca at 2.26 Å and 2 Ag at 2.44 and 2.45 Å", "F2": "2 Ca at 2.24 Å and 2 Ag at 2.40 and 2.74 Å"}, "shortest_distances_of_other_pairs_Å": {"Ag–Ca": 3.41}, "lowest_mixture_of_other_formulas": [{"formula": "CaF2", "space_group": "Fm-3m", "share_of_atoms": 0.6, "formation_energy_eV_per_atom": -4.245, "structure_is_from": "the Materials Project"}, {"formula": "AgF", "space_group": "P6_3/mmc", "share_of_atoms": 0.4, "formation_energy_eV_per_atom": -1.159, "structure_is_from": "our own calculations"}], "energy_above_that_mixture_meV_per_atom": 69}, "structure": {"cell": {"a": 6.073, "b": 8.446, "c": 5.868}, "sites": [["Ag", "4c", 0.0586, 0.25, 0.4802], ["Ca", "4a", 0, 0, 0], ["F", "4c", 0.437, 0.25, 0.6233], ["F", "8d", 0.1949, 0.5675, 0.6907]], "relaxed_in": "r²SCAN", "before_relaxation": {"source": "a calculated one from the Alexandria database", "space_group": "Pnma", "cell": {"a": 6.164, "b": 8.611, "c": 5.953}, "sites": [["Ag", "4c", 0.0582, 0.25, 0.4817], ["Ca", "4a", 0, 0, 0], ["F", "4c", 0.4377, 0.25, 0.624], ["F", "8d", 0.1983, 0.5674, 0.6943]]}}, "notes_on_the_results": {"notes": ["Through its 6 F, Ag shares edges with 2 Ag and 4 Ca, and corners with 2 Ag (Ag–F–Ag 128°) and 4 Ca. Through its 6 F, Ca shares edges with 4 Ag, and corners with 4 Ag and 6 Ca (Ca–F–Ca 138 to 141°).", "The AgF in the mixture lies 20 meV per atom below a measured form, which is in space group Fm-3m (COD 9008598).", "Only estimates put some other structures of this formula higher, so one may still be lower. They rest partly on a stored DFT result in the DFT code's r²SCAN+rVV10, shifted by a fit to the scale of the DFT code's r²SCAN, and partly on a structure that a learned potential relaxed, and DFT didn't. The nearest are in space groups R3c and Cm, and are estimated to lie about 10 and 85 meV per atom higher.", "The relaxed crystal is itself among the listed phases, one from Alexandria.", "No moments survive from a start with parallel spins.", "The band gap is indirect, from the zone-boundary point k = (0, 0.5, 0.5) to Γ. The least direct gap lies at Γ. Here k is in the reciprocal axes of the conventional cell."]}, "run_times": {"relaxation_and_ground_state": ["The learned potential PET-MAD, first guess at the structure, which DFT may not use (20 atoms): 14 s on 4 vCPUs (AMD EPYC).", "r²SCAN single point, 2 runs (20 atoms): 17 s (36 k-points, spin-polarised) and 28 s (144 k-points) on 4 vCPUs (AMD EPYC).", "r²SCAN relaxation (20 atoms, 36 k-points, 5 steps): 9 s on 16 vCPUs (AMD EPYC).", "r²SCAN single point with band energies (20 atoms, 36 k-points, bands at 72 k-points): 19 s on 16 vCPUs (AMD EPYC).", "r²SCAN single point with band energies (20 atoms, 36 k-points, bands at 16 k-points): 15 s on 4 vCPUs (AMD EPYC).", "Together these used 12 vCPU-minutes."]}}